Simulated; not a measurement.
{"formula": "Cd4TeSe3", "space_group": "Pmm2", "property": "point defect", "of": {"defect": "Te on Cd's site", "site": ["Cd", "1a", 0, 0, 0]}, "method": {"name": "r²SCAN+rVV10 supercell at one k-point, searched from several starting structures in PBEsol, corrected for its size, and set against HSE06's band edges", "program": "VASP 6.6.1, with our DFT code for the band edges and the permittivity, and pydefect 0.10.1 for the correction", "known_error": "This sort of defect wasn't checked systematically, but donors' levels deeper than 0.1 eV were 0.4 eV from measured ones on average, and anion vacancies' 0.6 eV; formation energies were 0.5 eV off for Schottky and Frenkel pairs, nearly all in halides, and a like calculation of neutral oxygen vacancies was 0.8 eV off."}, "notes": ["Charges from +4 to −2 were calculated, in a supercell of 48 atoms whose images lie 10.7 Å apart. There, at one mean-value k-point, away from Γ, VASP relaxed 31 defect structures with PBEsol, and then, with r²SCAN+rVV10, the best at each charge that the defect held. A relaxation stops, often at its first step in the second functional, once it is predicted to gain under 4 meV more in the first or 8 meV in the second, and that gain is counted. One that runs out of steps may have up to 50 meV left. The size correction (after Kumagai and Oba) uses a static permittivity of 10.1 to 10.2 by axis. Of three sites it is on the one that is lowest at a charge of +4, by 0.17 and 0.25 eV in PBEsol. Its other charges were started only there, and on another site its levels may differ.", "Only the nearest neighbours are listed, so longer bonds may be left out.", "The remaining notes are on the crystal's structure and ground state.", "Without spin–orbit coupling, a narrow gap in r²SCAN+rVV10 of a compound of Sb, Te, Hg or Tl can be too wide as well as too narrow.", "With spin–orbit coupling a gap in r²SCAN+rVV10 is usually too narrow, so it needn't be nearer the real one than the gap without."], "caution": "Some of these results are doubtful; see the notes after them.", "values": {"host_band_gap_eV": 1.28, "stable_charges": [2, 1, 0], "transition_levels": [{"charges": "+2/+1", "above_valence_band_eV": 0.24, "below_conduction_band_eV": 1.04}, {"charges": "+1/0", "above_valence_band_eV": 0.59, "below_conduction_band_eV": 0.69}], "formation_energy_with_fermi_level_at_valence_band_top_eV": {"+2": 0.8, "+1": 1.04, "0": 1.64, "-1": 3.08, "-2": 4.59}, "formation_energy_with_fermi_level_in_mid_gap_eV": 1.64, "growth_for_these_energies": {"favours_the_defect": "most", "chemical_potentials_from_elements_at_0_K_eV": {"Te": 0.0, "Cd": -1.03}, "in_equilibrium_with": ["the phases into which the crystal would decompose, in its place", "elemental Te", "solid CdTe from the Materials Project"]}, "opposite_growth": {"chemical_potentials_from_elements_at_0_K_eV": {"Te": -1.03, "Cd": 0.0}, "in_equilibrium_with": ["the phases into which the crystal would decompose, in its place", "elemental Cd", "solid CdTe from the Materials Project"], "adds_to_formation_energy_eV": 2.07}, "unpaired_electrons": {"+2": 0, "+1": 1, "0": 0}, "capture_of_a_carrier": {"charge_before": 1, "captures": "electron", "zero_phonon_line_eV": 0.69, "relaxation_energy_eV": 0.52, "mean_phonon_energy_meV": 14, "huang_rhys_factor": null, "classical_barrier_to_nonradiative_capture_eV": 0.01, "emission_peak_if_radiative_eV": null, "emission_width_at_300_K_eV": null}}, "structure": {"cell": {"a": 4.391, "b": 8.786, "c": 6.187}, "sites": [["Cd", "1a", 0, 0, 0], ["Cd", "1b", 0, 0.5, 0.038], ["Cd", "2h", 0.5, 0.2616, 0.5377], ["Te", "1c", 0.5, 0, 0.2792], ["Se", "1d", 0.5, 0.5, 0.278], ["Se", "2g", 0, 0.2585, 0.7789]], "relaxed_in": "r²SCAN+rVV10", "starting_structure": "a calculated one from the Materials Project"}, "ground_state": {"method": "r²SCAN+rVV10", "program": "our DFT code", "energy_above_hull_meV_per_atom": 8, "magnetic_order": "none"}, "notes_on_the_results": {"notes": ["Aligned by the mean electrostatic potential, HSE06's valence-band top lies 0.23 eV below r²SCAN+rVV10's, and its conduction-band bottom 0.23 eV above r²SCAN+rVV10's, whose gap is 0.82 eV with the supercell's settings. These values leave out spin–orbit coupling, which narrows the ground state's gap by 0.12 eV. Unless it is said below, a deep level stays put while those edges move, so its depth changes by that edge's shift.", "No negative state was found to be stable in the gap (though the crossing (0/−1) lies only 0.16 eV inside the conduction band).", "At a charge of +2, it has 2 Se at 2.80 Å and 2 Te at 2.87 Å, where Cd had 2 Se at 2.65 Å and 2 Te at 2.79 Å. At a charge of +1, with one unpaired electron and 85% of the atoms' spin on two Te, it has 2 Se at 2.77 Å and 2 Te at 2.87 to 3.27 Å, where Cd had 2 Se at 2.65 Å and 2 Te at 2.79 Å, and lies 0.6 Å off the site. At a charge of 0, it has 2 Te at 2.86 Å and 1 Se at 2.85 Å, where Cd had 2 Se at 2.65 Å and 2 Te at 2.79 Å (of which 1 Se is now 3.63 Å away), and lies 1.1 Å off the site.", "At a charge of −2 it or the atoms near it can rearrange, but the best such structure that was found misses being stable by 0.39 eV where it comes nearest: it has 1 Se at 2.73 Å, 2 Cd at 2.90 Å and 1 Te at 3.10 Å, where Cd had 2 Se at 2.65 Å and 2 Te at 2.79 Å (of which 1 Te is now 3.66 Å away and 1 Se is now 3.76 Å away), and lies 1.7 Å off the site, and one Se atom has moved 1.4 Å away from the defect's site.", "These energies put the crystal 8 meV per atom above its competing phases of other formulas, which is within the functional's error, so it is taken as level with them, which narrows the chemical potentials' range or fixes them.", "At a charge of +1 the defect can capture an electron from the conduction-band bottom, which frees 0.69 eV. The atoms then move, by 18.5 amu^½ Å in mass-weighted distance, and give 0.52 eV to phonons, so the emission peaks at 0.17 eV. Of that relaxation, 0.08 eV is the correction for the cell's size, mostly for the ions' polarisation beyond it. The motion and its forces are only those within the cell. By the forces that set off that motion, the phonons' mean energy is 14 meV, and so the Huang–Rhys factor is 38. That makes the band 0.20 eV wide at half its height in the cold, and 0.39 eV at 300 K. The two states' parabolas cross 0.01 eV up, which is the classical barrier to capture without light. Any error in HSE06's gap passes into these energies. Stiff modes rule the phonons' mean energy, and far softer ones the atoms' motion, so that Huang–Rhys factor can't be trusted. By these energies so much of what the capture frees goes to phonons that it would hardly give light, so its peak and width are only for information. In our tests in GaN, this method's emission peaks were 0.15 to 0.9 eV too low.", "That near the valence-band top, and at so high a charge, (+2/+1) may not lie in the gap at all, given the error of the correction for the cell's size."]}, "run_times": {"this_property": ["Our DFT code, r²SCAN single point, 2 runs (8 atoms): 9 s (54 k-points) and 18 s (144 k-points) on 4 vCPUs (Intel Xeon 6975P-C).", "Our DFT code, r²SCAN single point with band energies, 3 runs (8 atoms): from 12 s (96 k-points, bands at 4 k-points) to 24 s (108 k-points, bands at 4 k-points) on 4 vCPUs, summing to 55 s.", "Our DFT code, HSE06 single point (8 atoms, 90 k-points): 1.7 min on 16 vCPUs (AMD EPYC).", "Our DFT code, r²SCAN DFPT Γ-point phonons, permittivity and Born charges with their ground state (8 atoms, 96 k-points, 350-point k-mesh for the density and further k-points of its own for the field's response): 2.7 min on 16 vCPUs (Intel Xeon).", "pydefect, finite-size charge corrections, 30 runs: 2 to 3 s each on 4 vCPUs, summing to 63 s.", "Its runs, timed or not, include those on the perfect crystal, and any on an element, but not those behind its hull of competing phases."]}}